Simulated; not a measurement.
{"formula": "Zr3SiC", "space_group": "Cmcm", "property": "Bader charges", "method": {"name": "r²SCAN, with Bader's analysis of the density", "program": "our DFT code", "known_error": "In our tests on over 100 crystals, our DFT code's and VASP's mean charges of an element differed by 0.01 e in the median, and by about 0.3 e at most, in perchlorates, where our DFT code's match a calculation with all the electrons."}, "notes": ["A Bader charge is not an oxidation state: in a salt it's usually smaller, and in an alloy it also counts how the atoms share the space.", "Our own script averages the atoms' charges, and gives any maximum of the density on a bond between two like atoms of a non-metal or metalloid to those atoms.", "Electrons between the atoms, as in an electride, count as an atom's unless the density has a maximum there."], "structure": {"cell": {"a": 3.491, "b": 11.212, "c": 8.821}, "sites": [["Zr", "4c", 0, 0.0583, 0.25], ["Zr", "8f", 0, 0.3689, 0.0512], ["Si", "4c", 0, 0.7489, 0.25], ["C", "4a", 0, 0, 0]], "relaxed_in": "r²SCAN", "starting_structure": "a calculated one from the Alexandria database"}, "values": {"mean_charges_e": {"Zr": 1.39, "Si": -1.94, "C": -2.21}, "mean_basin_volumes_Å3": {"Zr": 15.3, "Si": 25.3, "C": 14.9}, "electrons_outside_the_atoms_per_formula_unit": 0.02}, "ground_state": {"method": "r²SCAN", "program": "our DFT code", "energy_above_hull_meV_per_atom": 29, "magnetic_order": "none"}, "notes_on_the_results": {"notes": ["The density has maxima away from the nuclei, whose 0.02 electrons per formula unit belong to no atom."]}, "run_times": {"this_property": ["Our DFT code, r²SCAN single point with Bader charges (10 atoms, 576 k-points): 27 s on 4 vCPUs (AMD EPYC)."]}}